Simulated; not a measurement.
{"material": "amorphous Hf₀.₉Nb₀.₁O₂.₀₅ on GaN", "family": "amorphous insulators on GaN and silicon carbide", "design": {"channel": "GaN", "host": "Hf", "guest": "Nb", "share": 0.1, "nitrogen": 0}, "what": "one cell of amorphous Hf₀.₉Nb₀.₁O₂.₀₅", "formula": "Hf32Nb4O74", "method": "Quenched from the melt with the learned potential PET-MAD, which also gave the vibrations, and relaxed with its cell in r²SCAN (our DFT code). The gap with vibrations is from one snapshot, so its difference from the gap at rest is noisy. A gap is at Γ. It passes over one filled level for every 20 anions, and up to as many empty ones that are spread over fewer than ten atoms. The optical permittivity is from r²SCAN in VASP.", "check_against_measurements": {"summary": "Barriers for holes were compared with 18 photoemission values from three groups, mostly of simple oxides on GaN. A change of insulator within one group's values was 0.63 eV off, against 1.03 eV for predicting no change, but among the metal oxides alone it was hardly better than predicting no change. Barriers for electrons failed the same check (1.6 eV off, no better than no change), and oxynitrides, the interface's own dipole and the other properties are unchecked.", "properties": {"barrier for holes": {"bar": "missed, with an error in a change of 0.63 eV, where 0.5 was allowed and predicting no change gives 1.03", "least_change_taken_as_resolved": "0.65 eV"}}, "failed": {"barrier for electrons": "an error in a change of 1.63 eV, against a bar of 0.50 and 1.60 for predicting no change"}}, "known_limit": "Against 12 measured cases on GaN and SiC, ten of this method's conduction edges were within about 0.8 eV, as often high as low. MgO's was about 3 eV too low, and that of an oxide of Al and Ti 1.5 eV too high. So a change in the barrier for electrons between insulators was no better than predicting none.", "caveats": ["By our own rule, a cell is partly crystallised if its cations' strongest Bragg peak is over half a perfect crystal's. Glassy ones have 0.15 to 0.4 of it, and some lie between.", "The hybrid's gaps of these glasses can miss those of real films by about 2 eV either way. Silica's is 9.9 eV against a measured 8.9 (Afanas'ev and Stesmans, 2000), and MgO's barriers on GaN are 2.3 eV for holes and 0.1 for electrons, against a measured 1.2 and 2.8 (Supardan and colleagues, 2019)."], "quench_ps": 13.8, "partly_crystallised": false, "density_g_cm3": 8.114, "optical_permittivity_zz": 4.103, "gap_ev": {"r2scan": 4.313, "hse06": 5.37, "dielectric_dependent_pbe0": 6.084, "dielectric_dependent_pbe0_with_vibrations": 5.78}, "cations": {"Hf": {"anions_around": 6.344, "median_bond_angstrom": 2.117}, "Nb": {"anions_around": 5.5, "median_bond_angstrom": 1.952}}, "largest_force_left_ev_angstrom": 0.032, "structure_from_learned_potential": {"lattice_angstrom": [[11.419, 0.0, 0.0], [0.0, 11.419, 0.0], [0.0, 0.0, 11.419]], "sites_fractional": [["O", 0.2912, 0.7278, 0.1939], ["O", 0.2202, 0.8491, 0.0043], ["O", 0.9172, 0.8749, 0.9284], ["O", 0.3986, 0.1952, 0.8595], ["O", 0.6004, 0.9853, 0.4731], ["Hf", 0.6921, 0.3569, 0.1351], ["O", 0.7935, 0.9704, 0.5779], ["O", 0.3027, 0.667, 0.7166], ["O", 0.0439, 0.9696, 0.7817], ["Nb", 0.2542, 0.7412, 0.8557], ["O", 0.2086, 0.0614, 0.8704], ["Hf", 0.9306, 0.7516, 0.0619], ["O", 0.7169, 0.0997, 0.3162], ["O", 0.4023, 0.5314, 0.192], ["Hf", 0.0433, 0.1316, 0.3821], ["O", 0.4357, 0.1259, 0.3534], ["Hf", 0.0701, 0.9949, 0.9674], ["Hf", 0.0281, 0.5233, 0.8611], ["Hf", 0.0137, 0.8559, 0.4899], ["Hf", 0.223, 0.5607, 0.1337], ["Hf", 0.8569, 0.1452, 0.6033], ["O", 0.536, 0.7146, 0.1134], ["O", 0.7222, 0.8424, 0.2845], ["Hf", 0.1795, 0.0369, 0.6922], ["O", 0.2213, 0.4441, 0.5416], ["O", 0.3738, 0.4518, 0.9358], ["O", 0.284, 0.8816, 0.7692], ["O", 0.8777, 0.6717, 0.2169], ["O", 0.994, 0.5142, 0.6807], ["O", 0.4336, 0.568, 0.4783], ["O", 0.7143, 0.7058, 0.5516], ["Hf", 0.4047, 0.8246, 0.079], ["O", 0.1288, 0.2568, 0.4685], ["O", 0.6781, 0.5289, 0.0937], ["O", 0.5951, 0.3039, 0.2926], ["O", 0.8319, 0.0869, 0.7772], ["Hf", 0.7271, 0.6767, 0.8822], ["Hf", 0.3258, 0.8074, 0.6084], ["Hf", 0.4197, 0.3216, 0.213], ["O", 0.7674, 0.5506, 0.7481], ["O", 0.5771, 0.4468, 0.5835], ["O", 0.6272, 0.2901, 0.7813], ["O", 0.4975, 0.7993, 0.6285], ["O", 0.1664, 0.4259, 0.7773], ["O", 0.4754, 0.2331, 0.5594], ["Hf", 0.7213, 0.3947, 0.6719], ["O", 0.2115, 0.5692, 0.3275], ["Hf", 0.8721, 0.6299, 0.6088], ["O", 0.9336, 0.7904, 0.6516], ["O", 0.0934, 0.7938, 0.3399], ["O", 0.9619, 0.3717, 0.9398], ["O", 0.7411, 0.2599, 0.0013], ["O", 0.1707, 0.0093, 0.3477], ["Hf", 0.8663, 0.2284, 0.893], ["Hf", 0.3849, 0.6578, 0.3327], ["O", 0.8983, 0.624, 0.9315], ["Nb", 0.7514, 0.9605, 0.3837], ["Hf", 0.0971, 0.3611, 0.6238], ["Hf", 0.8526, 0.392, 0.378], ["O", 0.3497, 0.8071, 0.4265], ["O", 0.7055, 0.2276, 0.5575], ["O", 0.8474, 0.3509, 0.2139], ["Hf", 0.0266, 0.628, 0.3058], ["Hf", 0.8807, 0.9138, 0.7659], ["O", 0.0879, 0.6885, 0.1359], ["Nb", 0.2889, 0.3461, 0.8586], ["O", 0.0062, 0.4626, 0.411], ["O", 0.1044, 0.6866, 0.8579], ["O", 0.3959, 0.1814, 0.1288], ["Hf", 0.3401, 0.9884, 0.3886], ["Hf", 0.3955, 0.4059, 0.5427], ["O", 0.0639, 0.4738, 0.1991], ["O", 0.8807, 0.2953, 0.7074], ["Hf", 0.6228, 0.9061, 0.6404], ["O", 0.2461, 0.3741, 0.1763], ["O", 0.0209, 0.0584, 0.5634], ["O", 0.7509, 0.7504, 0.0454], ["Hf", 0.6258, 0.5829, 0.4711], ["Hf", 0.3265, 0.0888, 0.0038], ["O", 0.182, 0.0425, 0.1004], ["Hf", 0.5845, 0.1749, 0.4202], ["Hf", 0.1686, 0.3868, 0.3463], ["Hf", 0.0808, 0.3261, 0.0827], ["O", 0.3532, 0.9283, 0.2166], ["O", 0.32, 0.0013, 0.5694], ["O", 0.3491, 0.3525, 0.3791], ["O", 0.3853, 0.3519, 0.7136], ["Hf", 0.1682, 0.8746, 0.192], ["O", 0.0083, 0.9037, 0.1211], ["O", 0.1454, 0.4853, 0.9928], ["Hf", 0.4996, 0.5484, 0.0288], ["O", 0.1604, 0.214, 0.696], ["O", 0.4425, 0.9604, 0.9848], ["O", 0.5555, 0.0502, 0.7154], ["O", 0.7945, 0.4779, 0.5309], ["Hf", 0.6937, 0.6739, 0.2061], ["O", 0.5612, 0.6813, 0.3358], ["O", 0.8999, 0.2319, 0.4457], ["O", 0.9479, 0.6862, 0.4585], ["O", 0.7233, 0.5272, 0.3311], ["O", 0.7185, 0.8233, 0.7777], ["O", 0.352, 0.6701, 0.9789], ["O", 0.9218, 0.9767, 0.378], ["Nb", 0.5014, 0.2049, 0.7269], ["O", 0.1522, 0.8569, 0.5831], ["O", 0.2106, 0.2604, 0.9795], ["O", 0.5757, 0.6082, 0.8857], ["O", 0.9842, 0.1492, 0.9913], ["O", 0.5232, 0.3745, 0.0792], ["O", 0.0721, 0.2451, 0.2488]]}, "structure_after_r2scan": {"lattice_angstrom": [[11.882, 0.315, -0.096], [0.315, 10.943, -0.164], [-0.096, -0.164, 11.45]], "sites_fractional": [["O", 0.2872, 0.7186, 0.1916], ["O", 0.216, 0.8629, 0.0093], ["O", 0.9154, 0.8894, 0.9359], ["O", 0.3974, 0.2034, 0.8607], ["O", 0.6089, 0.9896, 0.4857], ["Hf", 0.6903, 0.3449, 0.1416], ["O", 0.8002, 0.9849, 0.5894], ["O", 0.3108, 0.6371, 0.7284], ["O", 0.0487, 0.9458, 0.7848], ["Nb", 0.257, 0.7318, 0.8542], ["O", 0.2015, 0.0723, 0.8549], ["Hf", 0.9331, 0.7585, 0.059], ["O", 0.7207, 0.0949, 0.3322], ["O", 0.3912, 0.5166, 0.1785], ["Hf", 0.0392, 0.1221, 0.3885], ["O", 0.437, 0.1228, 0.3623], ["Hf", 0.0792, 0.9909, 0.9628], ["Hf", 0.0441, 0.5266, 0.8547], ["Hf", 0.0213, 0.8427, 0.4943], ["Hf", 0.2181, 0.5438, 0.1296], ["Hf", 0.8718, 0.1583, 0.6208], ["O", 0.5396, 0.7202, 0.1227], ["O", 0.7127, 0.828, 0.31], ["Hf", 0.1637, 0.0229, 0.6871], ["O", 0.2107, 0.4323, 0.5327], ["O", 0.4073, 0.457, 0.9134], ["O", 0.282, 0.8667, 0.763], ["O", 0.8826, 0.6741, 0.2068], ["O", 0.988, 0.513, 0.6758], ["O", 0.3662, 0.6067, 0.5091], ["O", 0.7146, 0.7367, 0.5477], ["Hf", 0.4015, 0.8286, 0.0851], ["O", 0.1503, 0.2304, 0.4678], ["O", 0.6797, 0.5207, 0.1044], ["O", 0.5879, 0.299, 0.2952], ["O", 0.8546, 0.0985, 0.7889], ["Hf", 0.7334, 0.68, 0.8812], ["Hf", 0.3316, 0.7747, 0.6013], ["Hf", 0.427, 0.3183, 0.2111], ["O", 0.7613, 0.567, 0.7351], ["O", 0.564, 0.4801, 0.5663], ["O", 0.6033, 0.3143, 0.7778], ["O", 0.494, 0.8047, 0.6312], ["O", 0.1575, 0.4065, 0.7623], ["O", 0.4889, 0.2504, 0.563], ["Hf", 0.7005, 0.4015, 0.6669], ["O", 0.2031, 0.5595, 0.3203], ["Hf", 0.8699, 0.6336, 0.6078], ["O", 0.9385, 0.7892, 0.65], ["O", 0.0909, 0.7811, 0.3381], ["O", 0.9942, 0.3795, 0.9473], ["O", 0.7562, 0.2782, 0.9961], ["O", 0.1628, 0.9996, 0.3435], ["Hf", 0.8825, 0.2531, 0.8957], ["Hf", 0.3675, 0.6411, 0.3356], ["O", 0.9052, 0.6293, 0.922], ["Nb", 0.759, 0.9549, 0.4042], ["Hf", 0.0825, 0.3551, 0.6087], ["Hf", 0.8578, 0.3958, 0.3847], ["O", 0.3541, 0.8134, 0.4185], ["O", 0.719, 0.242, 0.5547], ["O", 0.8261, 0.3094, 0.2431], ["Hf", 0.0232, 0.6184, 0.2959], ["Hf", 0.8835, 0.9171, 0.7708], ["O", 0.0872, 0.6833, 0.1281], ["Nb", 0.2928, 0.3703, 0.86], ["O", 0.0127, 0.455, 0.396], ["O", 0.105, 0.6979, 0.8499], ["O", 0.409, 0.1723, 0.1193], ["Hf", 0.3293, 0.9955, 0.3943], ["Hf", 0.3826, 0.4266, 0.5487], ["O", 0.0698, 0.4582, 0.1757], ["O", 0.8474, 0.3187, 0.7285], ["Hf", 0.6253, 0.8966, 0.6396], ["O", 0.2489, 0.3462, 0.1869], ["O", 0.0243, 0.0276, 0.5572], ["O", 0.7556, 0.7567, 0.0467], ["Hf", 0.64, 0.5984, 0.4651], ["Hf", 0.3246, 0.0988, 0.9907], ["O", 0.1761, 0.0925, 0.0866], ["Hf", 0.5824, 0.1753, 0.4263], ["Hf", 0.176, 0.3727, 0.3488], ["Hf", 0.0953, 0.2739, 0.0883], ["O", 0.3322, 0.9362, 0.2157], ["O", 0.2972, 0.011, 0.5689], ["O", 0.3634, 0.379, 0.3801], ["O", 0.3603, 0.3428, 0.7032], ["Hf", 0.1659, 0.8657, 0.1996], ["O", 0.0191, 0.9129, 0.1207], ["O", 0.1945, 0.5117, 0.9554], ["Hf", 0.5076, 0.5487, 0.0288], ["O", 0.0562, 0.2001, 0.6889], ["O", 0.4313, 0.9526, 0.9777], ["O", 0.5615, 0.0541, 0.7191], ["O", 0.7852, 0.4826, 0.53], ["Hf", 0.7011, 0.68, 0.1986], ["O", 0.5368, 0.6429, 0.3385], ["O", 0.9317, 0.2559, 0.4839], ["O", 0.9423, 0.677, 0.4531], ["O", 0.7443, 0.545, 0.3302], ["O", 0.7277, 0.8309, 0.7806], ["O", 0.3695, 0.6817, 0.9742], ["O", 0.9191, 0.9667, 0.3803], ["Nb", 0.4951, 0.2109, 0.7294], ["O", 0.1631, 0.8274, 0.5778], ["O", 0.2262, 0.2783, 0.9741], ["O", 0.5943, 0.6051, 0.8966], ["O", 0.9876, 0.1523, 0.9969], ["O", 0.5305, 0.3659, 0.0809], ["O", 0.0648, 0.2356, 0.2604]]}, "run_times": ["r²SCAN and HSE06 on the channel's crystal in our DFT code (4 atoms): 11 s on 16 vCPUs (Intel Xeon).", "melt, quench and vibrations of the glass with PET-MAD, 6 runs (110 atoms): 1,547 to 1,748 s each on 4 vCPUs (AMD EPYC).", "r²SCAN relaxation of the glass in our DFT code, 6 runs (110 atoms): 543 to 1,457 s each on 16 vCPUs (Intel Xeon).", "levels of the glass in our DFT code, once with HSE06 and twice with dielectric-dependent PBE0, 6 runs (110 atoms): 823 to 1,585 s each on 16 vCPUs (Intel Xeon).", "melt and quench of the insulator on the channel with PET-MAD, 10 runs (287 atoms): 1,143 to 1,571 s each on 16 vCPUs (AMD EPYC).", "r²SCAN relaxation of the stack in our DFT code, 10 runs (377 atoms): 505 to 2,061 s each on 16 vCPUs (Intel Xeon)."]}